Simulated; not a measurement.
{"formula": "HfSnO4", "space_group": "Cmmm", "property": "point defect", "of": {"defect": "Sn on Hf's site"}, "method": {"name": "r²SCAN supercell at one k-point, searched from several starting structures in PBEsol, relaxed in VASP, given its energies by single points in our DFT code, corrected for its size, and set against HSE06's band edges", "program": "VASP 6.6.1 for the supercells' structures, with our DFT code for their energies, our DFT code for the band edges and the permittivity, and pydefect 0.10.1 for the correction", "known_error": "This sort of defect wasn't checked systematically, but donors' levels deeper than 0.1 eV were 0.4 eV from measured ones on average, and anion vacancies' 0.6 eV; formation energies were 0.5 eV off for Schottky and Frenkel pairs, nearly all in halides, and a like calculation of neutral oxygen vacancies was 0.8 eV off. All those tests but the oxygen vacancies' had VASP's energies for the supercells, and not our DFT code's. The cells weren't relaxed again in our DFT code, which would usually change the energies only slightly."}, "notes": ["Charges from +2 to −2 were calculated, in a supercell of 72 atoms whose images lie 9.6 Å apart. There, at one mean-value k-point, away from Γ, VASP relaxed 16 defect structures with PBEsol, and then, with r²SCAN, the best at each charge that the defect held. A relaxation stops, often at its first step in the second functional, once it is predicted to gain under 4 meV more in the first or 8 meV in the second, and that gain is counted. One that runs out of steps may have up to 50 meV left. The size correction (after Kumagai and Oba) uses a static permittivity of 14.2 to 17.7 by axis.", "O₂ is taken as no richer than at 1000 K and 1 bar, and all else is at 0 K.", "An electron that might trap itself beside it wasn't sought. Only the nearest neighbours are listed, so longer bonds may be left out. HSE06 often makes so wide a gap too narrow, by a few tenths of an eV or, in the widest, by over 2 eV, so levels may lie further from one edge or both than is given, and one just inside the true gap may be missed. The edges' error also passes into the formation energies of charged states, and of those with a shallow or localised carrier.", "The remaining notes are on the crystal's structure and ground state.", "The gap in r²SCAN is typically 20 to 30% too narrow, by our tests."], "caution": "Some of these results are doubtful; see the notes after them.", "structure": {"cell": {"a": 6.779, "b": 6.831, "c": 3.201}, "sites": [["Hf", "2a", 0, 0, 0], ["Sn", "2c", 0.5, 0, 0.5], ["O", "4h", 0.1957, 0, 0.5], ["O", "4i", 0, 0.3062, 0]], "relaxed_in": "r²SCAN", "starting_structure": "a calculated one, made by putting other elements into a structure from the Materials Project or the Crystallography Open Database and relaxing it with the learned potential PET-OMat"}, "values": {"host_band_gap_eV": 4.12, "stable_charges": [0], "transition_levels": [], "formation_energy_with_fermi_level_at_valence_band_top_eV": {"0": 0.02}, "formation_energy_with_fermi_level_in_mid_gap_eV": 0.02, "growth_for_these_energies": {"favours_the_defect": "most", "chemical_potentials_from_elements_at_0_K_eV": {"Sn": 0.0, "Hf": -5.8}, "in_equilibrium_with": ["the phases into which the crystal would decompose, in its place", "solid HfO₂ from the Materials Project", "solid SnO₂ from the Materials Project"]}}, "ground_state": {"method": "r²SCAN", "program": "our DFT code", "energy_above_hull_meV_per_atom": 26, "magnetic_order": "none"}, "notes_on_the_results": {"notes": ["Aligned by the mean electrostatic potential, HSE06's valence-band top lies 0.79 eV below r²SCAN's, and its conduction-band bottom 0.29 eV above r²SCAN's, whose gap is 3.04 eV with the supercell's settings. These values leave out spin–orbit coupling, which hardly changes the ground state's gap. Unless it is said below, a deep level stays put while those edges move, so its depth changes by that edge's shift.", "The formation energies and levels are from single points in our DFT code with r²SCAN, at the same k-point, on the structures that VASP relaxed: the perfect cell's and the defect's at charges of +2 and 0, and also as the trapped hole distorts it. The elements' energies are our DFT code's too, as the chemical potentials are. The structures, the spins, the orbitals that decide which states count and the relaxation that follows a capture are VASP's. So are r²SCAN's own gap and band edges above, and the energy by which the perfect crystal traps a carrier, which therefore compares only roughly with the energies here.", "At a charge of 0, it has 6 O at 2.08 Å, where Hf had 6 O at 2.08 Å. At a charge of +1 the defect has the localised hole. 72% of its orbital is on one O. The O's 2 bonds to Sn, of 2.07 Å, lengthen by 0.08 Å, and its bond to Hf, of 2.08 Å, lengthens by 0.17 Å.", "These energies put the crystal 26 meV per atom above its competing phases of other formulas, which is within the functional's error, so it is taken as level with them, which narrows the chemical potentials' range or fixes them.", "The following capture's numbers are only for information, and aren't settled, since the energy of one of its two charges isn't. At a charge of +1 the defect can capture an electron from the conduction-band bottom, which frees 3.83 eV. The atoms then move, by 2.6 amu^½ Å in mass-weighted distance, and give 1.03 eV to phonons, so the emission peaks at 2.80 eV. Of that relaxation, 0.35 eV is the correction for the cell's size, mostly for the ions' polarisation beyond it. The motion and its forces are only those within the cell. By the forces that set off that motion, the phonons' mean energy is 51 meV, and so the Huang–Rhys factor is 20. That makes the band 0.54 eV wide at half its height in the cold, and 0.62 eV at 300 K. The two states' parabolas cross 1.9 eV up, which is the classical barrier to capture without light. Any error in HSE06's gap passes into these energies.", "A hole traps itself beside it by 0.27 eV, and in the perfect crystal by 0.29 eV, both by VASP, so the defect hardly binds it, and the energy and levels at a charge of +1 aren't counted.", "These numbers aren't settled, and are only for information. With the Fermi level at the valence-band top, the formation energy came out at 1.47 eV at a charge of +2 and −0.27 eV at +1. A localised carrier's energy is from an orbital of the distorted cell without it, and moves with its band edge from r²SCAN to HSE06. Counted from the valence-band top, the runs put the level (+1/0) at 0.29 eV."]}, "run_times": {"this_property": ["Our DFT code, r²SCAN single point, 5 runs: from 15 s (6 atoms, 128 k-points) to 62 s (72 atoms, 1 k-point) on 4 vCPUs, summing to 3.0 min.", "Our DFT code, HSE06 single point (6 atoms, 64 k-points): 5 s on 16 vCPUs (AMD EPYC).", "Our DFT code, r²SCAN single point with band energies, 2 runs (6 atoms, 250 k-points): 7 s (bands at 4 k-points) and 10 s (bands at 22 k-points) on 4 vCPUs (Intel Xeon).", "Our DFT code, r²SCAN DFPT Γ-point phonons, permittivity and Born charges with their ground state (6 atoms, 128 k-points, further k-points of its own for the field's response): 26 s on 4 vCPUs (Intel Xeon 6975P-C).", "pydefect, finite-size charge corrections, 18 runs: 2 to 4 s each on 4 vCPUs, summing to 54 s.", "Its runs, timed or not, include those on the perfect crystal, and any on an element, but not those behind its hull of competing phases."]}}